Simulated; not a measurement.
{"series": "A radical breaks one of a surface atom's bonds (the etchant: X; the surface: Ge(110), with one H on each top Ge atom; the site: 1; the bond: to *Ge (a back bond); the atom's end groups: X; the atom's bonds to the solid: 3; the atom that the radical attacks: the reacting one)", "what_changes": "the halogen X", "about": "These values are gathered from the members' own records, and the series may have further members that aren't given here. A pair of members is compared in the methods that have both. The methods disagree on it if two put it in opposite orders, each by more than any stated margin, and it's otherwise too close to tell if one is within that margin. Signs are counted likewise. A percentage is null where the mean size is within the margin. Agreement between methods doesn't show that they're right.", "quantities": [{"quantity": "the largest rise on the whole way from the reactants to the products, any desorption included, in eV", "methods_and_checks": [{"for": ["F", "Cl", "I"], "about": "Plane-wave PAW DFT on slabs in the DFT code, with no zero-point terms. A learned potential proposed the structures, r²SCAN+rVV10 converged them, and any other method is a single point on those. For five abstractions of H from silanes and germane by H or Br atoms in the gas, whose measured activation energies are 0.03 to 0.22 eV, r²SCAN+rVV10 and HSE06-D3(BJ) gave no barrier, and CCSD(T) on r²SCAN+rVV10's paths was 67% too low, so all missed our mark. The highest step of one atom's removal didn't predict the measured activation energies of eight whole etches of Si and SiO₂, and missed our mark. Three of those, all by halogens or their atoms, had a stage for which no path to a stable product was found, and the other five were off by 0.8 eV on average (about 80%). RPBE has no dispersion term, so can put a state that dispersion binds, as it does a large adsorbed molecule, far too high. The methods' agreement is therefore also counted without it. A value “on a cluster” is a hybrid's on the slab, corrected to the named method on a cluster that is cut from it, and so isn't independent of that hybrid's."}, {"for": ["Br"], "about": "Plane-wave PAW DFT on slabs in the DFT code, with no zero-point terms. A learned potential proposed the structures, r²SCAN+rVV10 converged them, and any other method is a single point on those. For five abstractions of H from silanes and germane by H or Br atoms in the gas, whose measured activation energies are 0.03 to 0.22 eV, r²SCAN+rVV10 and HSE06-D3(BJ) gave no barrier, and CCSD(T) on r²SCAN+rVV10's paths was 67% too low, so all missed our mark. The highest step of one atom's removal didn't predict the measured activation energies of eight whole etches of Si and SiO₂, and missed our mark. Three of those, all by halogens or their atoms, had a stage for which no path to a stable product was found, and the other five were off by 0.8 eV on average (about 80%). RPBE has no dispersion term, so can put a state that dispersion binds, as it does a large adsorbed molecule, far too high. The methods' agreement is therefore also counted without it."}], "members": [{"member": "F", "note": "No saddle was found. Its own record lists a doubt. Its path was found by leading the etchant in along one line, and a free one may react elsewhere first.", "r²SCAN+rVV10": 0.0}, {"member": "Cl", "note": "No saddle was found. Its own record lists a doubt.", "r²SCAN+rVV10": 0.0}, {"member": "Br", "note": "No path was found. In r²SCAN+rVV10 a rough line to a product, with no converged saddle, rose by 0.06 eV, before any desorption."}, {"member": "I", "note": "Its own record lists a doubt. It counts from an adsorbed form off the path, in which the gas lies 5.0 Å from the nearest of the surface's reacting atoms, and 0.09 eV of it in r²SCAN+rVV10 is only the rise from there to the path's start. In its adsorbed state the radical is partly bonded to one of the atoms that end the surface. Its path was found by leading the etchant in along one line, and a free one may react elsewhere first.", "r²SCAN+rVV10": 0.54, "HSE06-D3(BJ)": 0.63, "rev-vdW-DF2": 0.38, "RPBE": 0.56}]}, {"quantity": "the reaction energy, in eV", "methods_and_checks": [{"for": ["F", "Cl", "I"], "about": "Plane-wave PAW DFT on slabs in the DFT code, with no zero-point terms. A learned potential proposed the structures, r²SCAN+rVV10 converged them, and any other method is a single point on those. For five abstractions of H from silanes and germane by H or Br atoms in the gas, whose measured activation energies are 0.03 to 0.22 eV, r²SCAN+rVV10 and HSE06-D3(BJ) gave no barrier, and CCSD(T) on r²SCAN+rVV10's paths was 67% too low, so all missed our mark. The highest step of one atom's removal didn't predict the measured activation energies of eight whole etches of Si and SiO₂, and missed our mark. Three of those, all by halogens or their atoms, had a stage for which no path to a stable product was found, and the other five were off by 0.8 eV on average (about 80%). RPBE has no dispersion term, so can put a state that dispersion binds, as it does a large adsorbed molecule, far too high. The methods' agreement is therefore also counted without it. A value “on a cluster” is a hybrid's on the slab, corrected to the named method on a cluster that is cut from it, and so isn't independent of that hybrid's."}, {"for": ["Br"], "about": "Plane-wave PAW DFT on slabs in the DFT code, with no zero-point terms. A learned potential proposed the structures, r²SCAN+rVV10 converged them, and any other method is a single point on those. For five abstractions of H from silanes and germane by H or Br atoms in the gas, whose measured activation energies are 0.03 to 0.22 eV, r²SCAN+rVV10 and HSE06-D3(BJ) gave no barrier, and CCSD(T) on r²SCAN+rVV10's paths was 67% too low, so all missed our mark. The highest step of one atom's removal didn't predict the measured activation energies of eight whole etches of Si and SiO₂, and missed our mark. Three of those, all by halogens or their atoms, had a stage for which no path to a stable product was found, and the other five were off by 0.8 eV on average (about 80%). RPBE has no dispersion term, so can put a state that dispersion binds, as it does a large adsorbed molecule, far too high. The methods' agreement is therefore also counted without it."}], "members": [{"member": "F", "note": "Its own record lists a doubt.", "r²SCAN+rVV10": -3.06, "HSE06-D3(BJ)": -2.83, "rev-vdW-DF2": -3.29, "RPBE": -2.95, "ωB97M-V on a cluster": -2.97}, {"member": "Cl", "note": "Its own record lists a doubt.", "r²SCAN+rVV10": -1.66, "HSE06-D3(BJ)": -1.57, "rev-vdW-DF2": -1.73, "RPBE": -1.44, "ωB97M-V on a cluster": -1.6}, {"member": "Br", "note": "Its own record lists a doubt.", "r²SCAN+rVV10": -1.19, "HSE06-D3(BJ)": -1.12, "rev-vdW-DF2": -1.25, "RPBE": -0.91}, {"member": "I", "note": "Its own record lists a doubt.", "r²SCAN+rVV10": -0.6, "HSE06-D3(BJ)": -0.65, "rev-vdW-DF2": -0.72, "RPBE": -0.3, "ωB97M-V on a cluster": -0.49}], "agreement": {"margin": 0.03, "all methods but RPBE and ωB97M-V on a cluster": {"on_each_member's_sign": {"agree": 4, "disagree": 0}, "on_each_pair's_order": {"agree": 6, "disagree": 0}}, "all methods": {"on_each_member's_sign": {"agree": 4, "disagree": 0}, "on_each_pair's_order": {"agree": 6, "disagree": 0}}, "HSE06-D3(BJ) against r²SCAN+rVV10": {"on_each_member's_sign": {"agree": 4, "disagree": 0}, "on_each_pair's_order": {"agree": 6, "disagree": 0}, "mean_difference": 0.085, "mean_absolute_difference_as_percent_of_the_mean_size": 6.8, "mean_absolute_difference_in_changes_between_members_as_percent_of_their_mean_size": 11.0}, "rev-vdW-DF2 against r²SCAN+rVV10": {"on_each_member's_sign": {"agree": 4, "disagree": 0}, "on_each_pair's_order": {"agree": 6, "disagree": 0}, "mean_difference": -0.12, "mean_absolute_difference_as_percent_of_the_mean_size": 7.4, "mean_absolute_difference_in_changes_between_members_as_percent_of_their_mean_size": 7.1}, "RPBE against r²SCAN+rVV10": {"on_each_member's_sign": {"agree": 4, "disagree": 0}, "on_each_pair's_order": {"agree": 6, "disagree": 0}, "mean_difference": 0.227, "mean_absolute_difference_as_percent_of_the_mean_size": 14.0, "mean_absolute_difference_in_changes_between_members_as_percent_of_their_mean_size": 8.0}, "ωB97M-V on a cluster against r²SCAN+rVV10": {"on_each_member's_sign": {"agree": 3, "disagree": 0}, "on_each_pair's_order": {"agree": 3, "disagree": 0}, "mean_difference": 0.0867, "mean_absolute_difference_as_percent_of_the_mean_size": 4.9, "mean_absolute_difference_in_changes_between_members_as_percent_of_their_mean_size": 2.0}}}]}